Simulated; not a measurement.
{"formula": "Sc2V2Ge2C", "space_group": "I4/mmm", "property": "relaxed structure and formation energy", "method": {"name": "r²SCAN", "program": "dft", "known_error": "On magnetic metals in our tests, it missed measured formation enthalpies by 0.08 eV per atom and volumes by 2% on average. Its competing phases and elements may have used one too. Put on one zero, their energies agreed within 0.13 meV per atom in nine of ten, but about one magnetic run in fifty ended in another state."}, "notes": ["A learned potential took the relaxation's first steps, and DFT finished it. No distortion of lower symmetry was looked for, except any that an order of spins or orbitals brings, so the crystal may be unstable against one.", "The hull is built from a list of measured and predicted phases of these elements, in the same method. Most of those were relaxed by a learned potential and then loosely by DFT, which in a few left the potential's cell as it was.", "In our tests the cohesive energies of 22 transition metals missed by 0.4 eV per atom on average, and a compound carries its elements' errors in proportion.", "The states at the Fermi level are averaged over about 0.1 eV.", "The formation energy is relative to hcp Sc (ferromagnetic in r²SCAN, unlike the real metal; the moments lower that metal by about 40 meV per Sc atom), bcc V, diamond Ge and graphite.", "Our list of phases has no other structure of this formula, so none was compared.", "r²SCAN can give a metal moments that are too large, or that the real one lacks, and can choose the wrong order."], "caution": "Some of these results are doubtful; see the notes after them.", "values": {"formation_energy_eV_per_atom": -0.781, "energy_above_hull_meV_per_atom": 0, "cohesive_energy_eV_per_atom": 5.46, "band_gap_eV": 0.0, "states_at_fermi_level_per_eV_per_atom": 0.49, "unenhanced_sommerfeld_coefficient_mJ_per_K2_per_mol_of_atoms": 1.16, "density_g_per_cm3": 5.24, "volume_Å3_per_atom": 15.8, "magnetic_order": "antiferromagnetic", "kind_of_order_is_decided_in_this_method": true, "net_moment_μB_per_formula_unit": 0.0, "dimensions_of_bonding": 3, "is_polar": false, "nearest_neighbours_Å": {"V–C": 1.99, "Sc–C": 2.27, "V–Ge": 2.7}, "neighbours": {"Sc": "1 C at 2.27 Å, 5 Ge (4 at 2.85 and 1 at 2.86 Å) and 4 V at 3.02 Å", "V": "2 C at 1.99 Å (180° apart), 4 Ge at 2.70 Å, 4 V at 2.82 Å and 4 Sc at 3.02 Å", "Ge": "4 V at 2.70 Å and 5 Sc (4 at 2.85 and 1 at 2.86 Å)", "C": "4 V at 1.99 Å and 2 Sc at 2.27 Å [CV₄Sc₂ octahedron]"}, "shortest_distances_of_other_pairs_Å": {"Ge–Ge": 3.65, "Sc–Sc": 3.72}, "lowest_mixture_of_other_formulas": [{"formula": "Sc5Ge4", "space_group": "Pnma", "share_of_atoms": 0.429, "formation_energy_eV_per_atom": -0.927, "structure_is_from": "the Materials Project"}, {"formula": "Sc2V3Ge4", "space_group": "Pnma", "share_of_atoms": 0.214, "formation_energy_eV_per_atom": -0.68, "structure_is_from": "the Materials Project"}, {"formula": "V6C5", "space_group": "P3_112", "share_of_atoms": 0.196, "formation_energy_eV_per_atom": -0.662, "structure_is_from": "the Materials Project"}, {"formula": "V2C", "space_group": "Pnma", "share_of_atoms": 0.161, "formation_energy_eV_per_atom": -0.572, "structure_is_by_analogy": true}], "energy_above_that_mixture_meV_per_atom": -16}, "structure": {"cell": {"a": 3.986, "c": 13.919}, "sites": [["Sc", "4e", 0, 0, 0.163], ["V", "4c", 0, 0.5, 0], ["Ge", "4e", 0, 0, 0.3687], ["C", "2a", 0, 0, 0]], "relaxed_in": "r²SCAN", "before_relaxation": {"source": "a calculated one from the Alexandria database", "space_group": "I4/mmm", "cell": {"a": 3.97, "c": 14.037}, "sites": [["Sc", "4e", 0, 0, 0.1639], ["V", "4c", 0, 0.5, 0], ["Ge", "4e", 0, 0, 0.3691], ["C", "2a", 0, 0, 0]]}}, "notes_on_the_results": {"notes": ["The V₂C in the mixture lies 9 meV per atom below a measured form, which is in space group Pbcn (COD 1533881).", "In its magnetic order, a distortion shifts atoms by up to 0.02 Å, which is averaged out in the structure that is given."]}, "run_times": {"relaxation_and_ground_state": ["The learned potential PET-OMat, first guess at the structure, which DFT may not use (7 atoms): 11 s on 4 vCPUs (AMD EPYC).", "r²SCAN single point, 9 runs: from 9 s (7 atoms, 100 k-points, spin-polarised) to 29 s (14 atoms, 196 k-points, spin-polarised, light settings) on 4 vCPUs (AMD EPYC), summing to 2.5 min.", "r²SCAN single point, 7 runs (spin-polarised): from 10 s (14 atoms, 200 k-points, light settings) to 74 s (28 atoms, 245 k-points) on 16 vCPUs (AMD EPYC), summing to 3.8 min.", "r²SCAN relaxation, 4 runs (spin-polarised): from 16 s (7 atoms, 400 k-points, 7 steps) to 76 s (28 atoms, 96 k-points, 6 steps) on 16 vCPUs (AMD EPYC), summing to 2.2 min.", "r²SCAN relaxation (7 atoms, 400 k-points, 6 steps): 15 s on 4 vCPUs (AMD EPYC).", "r²SCAN single point with band energies (28 atoms, 245 k-points, bands at 168 k-points, spin-polarised): 2.6 min on 16 vCPUs (AMD EPYC).", "Together these used 2.5 vCPU-hours."]}}